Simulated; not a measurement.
{"formula": "CsTl2Pb", "space_group": "P2_1/m", "property": "band gap", "method": {"name": "HSE06, without phonons or spin–orbit coupling", "program": "dft", "known_error": "In our tests HSE06 closed several narrow gaps, of up to 0.3 eV, and an optical one of 0.75 eV. A zero can also be false where the real crystal has a lower symmetry."}, "caution": "The crystal's structure or ground state is in some doubt; see the notes after the results.", "structure": {"cell": {"a": 7.114, "b": 5.237, "c": 9.043, "beta": 113.16}, "sites": [["Cs", "2e", 0.2031, 0.25, 0.4105], ["Tl", "2e", 0.6088, 0.25, 0.2125], ["Tl", "2e", 0.7115, 0.25, 0.8767], ["Pb", "2e", 0.1808, 0.25, 0.8918]], "relaxed_in": "r²SCAN", "starting_structure": "a calculated one from the Alexandria database"}, "values": {"band_gap_eV": 0.0, "band_gap_with_spin_orbit_eV": null}, "ground_state": {"method": "r²SCAN", "program": "dft", "energy_above_hull_meV_per_atom": 30, "band_gap_eV": 0.0, "band_gap_with_spin_orbit_eV": 0.0, "magnetic_order": "none"}, "notes_on_the_results": {"notes": ["HSE06 with spin–orbit coupling wasn't run, since so plain a metal would have no gap with it either.", "The remaining notes are on the crystal's structure and ground state.", "Learned potentials relaxed some other structures of this formula and put them higher, and DFT didn't calculate them, so one may still be lower."]}, "run_times": {"this_property": ["HSE06 single point with band energies (8 atoms, 48 k-points, bands at 8 k-points): 54 s on 16 vCPUs (Intel Xeon)."]}}